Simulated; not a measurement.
{"formula": "AlO(OH)", "space_group": "Pmn2_1", "property": "the elastic constants, and the bulk, shear and Young's moduli", "method": {"name": "small strains, starting from the crystal as relaxed in r²SCAN+rVV10", "program": "our DFT code", "run_in": "r²SCAN+rVV10", "as_run": ["Our DFT code strained the relaxed crystal, in r²SCAN+rVV10."], "in_general": "The cell is strained slightly along each independent direction, its atoms are relaxed, and the elastic constants are read from the stresses, in the ground state's own method and magnetic order. The moduli are Hill's means for a dense polycrystal at 0 K. They say how a perfect crystal gives at first, and nothing of when it yields or breaks. Our DFT code, VASP or ABINIT gives the forces and stresses, and our own scripts fit the constants to them. Outside our DFT code they also relax the atoms, and they correct VASP's stress for its cutoff."}, "notes": ["Our DFT code strained the relaxed crystal, in r²SCAN+rVV10."], "structure": {"cell": {"a": 2.828, "b": 4.213, "c": 4.702}, "sites": [["Al", "2a", 0, 0.2249, 0], ["O", "2a", 0, 0.0015, 0.3419], ["O", "2a", 0, 0.4998, 0.6461], ["H", "2a", 0, 0.304, 0.5173]], "relaxed_in": "r²SCAN+rVV10", "starting_structure": "a measured one from the Crystallography Open Database"}, "values": {"bulk_modulus_in_GPa": 180, "shear_modulus_in_GPa": 152, "Young's_modulus_in_GPa": 355}, "notes_on_the_results": {"notes": ["Elastic constants in GPa (atoms relaxed under strains of about 1%, x along a and y in the plane of a and b): C₁₁ = 440, C₁₂ = 74.9, C₁₃ = 103, C₂₂ = 356, C₂₃ = 51.6, C₃₃ = 375, C₄₄ = 179, C₅₅ = 136, C₆₆ = 135.", "A polycrystal, by Hill's mean: bulk modulus 180 GPa, shear modulus 152 GPa, Young's modulus 355 GPa, Poisson's ratio 0.17."]}, "run_times": {"this_calculation": ["Our DFT code, r²SCAN+rVV10 relaxation in a fixed cell for the elastic constants, 6 runs (8 atoms, 320 k-points): from 7 s to 10 s (both of those: 5 steps) on 16 vCPUs, summing to 49 s.", "Our DFT code, r²SCAN+rVV10 relaxation in a fixed cell for the elastic constants (8 atoms, 320 k-points, 1 step): 5 s on 4 vCPUs (AMD EPYC).", "Together these used 13 vCPU-minutes."]}}